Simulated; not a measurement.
{"formula": "ScMgIrSn", "space_group": "F-43m", "property": "Mössbauer parameters", "of": {"nucleus": "119Sn"}, "method": {"name": "r²SCAN", "program": "dft", "known_error": "In our tests its isomer shifts missed 27 measured ones by 0.12 mm/s on average, and its splittings were typically a quarter off, and too large for tin(II)."}, "notes": ["The parameters are for atoms at rest. Velocities are for the γ ray of 23.87 keV.", "The isomer shift is against CaSnO₃ or SnO₂, from the density at the nucleus by a straight line that is fitted to the measured shifts of 27 sites. How well it ranks similar crystals hasn't been tested.", "The values leave out spin–orbit coupling.", "The remaining notes are on the crystal's structure and ground state.", "In an intermetallic compound, boride, carbide or silicide of a transition metal, the gap in r²SCAN can be too wide as well as too narrow."], "values": {"sites": {"Sn": {"isomer_shift_mm_per_s": 1.27, "quadrupole_splitting_mm_per_s": 0}}}, "structure": {"cell": {"a": 6.562}, "sites": [["Sc", "4a", 0, 0, 0], ["Mg", "4c", 0.25, 0.25, 0.25], ["Ir", "4d", 0.75, 0.75, 0.75], ["Sn", "4b", 0.5, 0.5, 0.5]], "relaxed_in": "r²SCAN", "starting_structure": "a calculated one from the Open Quantum Materials Database"}, "ground_state": {"method": "r²SCAN", "program": "dft", "energy_above_hull_meV_per_atom": 102, "magnetic_order": "none"}, "notes_on_the_results": {"notes": ["By Löwdin's projections, Sn's valence shell holds 1.41 s and 3.57 p electrons. These counts move charge from anions to cations, so they compare only between sites with like neighbours, and to about 0.03 electron. In a few test crystals an s electron was worth about +3.6 mm/s of shift, and a p electron −0.4."]}, "run_times": {"this_property": ["r²SCAN single point with electric field gradients (4 atoms, 8×8×8 k-mesh): 6 s on 4 vCPUs (AMD EPYC).", "r²SCAN single point (4 atoms, 8×8×8 k-mesh): 7 s on 4 vCPUs (AMD EPYC).", "Together these used 52 vCPU-seconds."]}}